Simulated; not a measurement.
{"formula": "FePO4", "space_group": "P-1", "property": "altermagnetism and spin splitting", "method": {"name": "r²SCAN+U (U = 2.5 eV on Fe)", "program": "dft", "known_error": "Its classing of a given order agreed with a second analysis for all 137 antiferromagnets in our tests, so it is as sure as the calculated order and structure."}, "notes": ["These values belong to the calculated collinear order, which may well not be the real one, and another order would have others.", "In the calculated order, spins are opposed in all of the Fe–Fe pairs at 3.28 Å and in none at 4.50 Å. The real crystal's pattern can be another.", "The remaining notes are on the crystal's structure and ground state.", "In our tests on oxides, the gap in r²SCAN with a U missed measured ones by 0.5 eV on average, and was about as often too wide as too narrow.", "r²SCAN+U can choose the wrong magnetic order, or give one to a crystal that really has none."], "structure": {"cell": {"a": 5.271, "b": 5.309, "c": 6.329, "alpha": 73.98, "beta": 86.1, "gamma": 66.71}, "sites": [["Fe", "2i", 0.1967, 0.252, 0.2074], ["P", "2i", 0.1732, 0.1265, 0.7316], ["O", "2i", 0.0736, 0.9534, 0.276], ["O", "2i", 0.0894, 0.352, 0.8683], ["O", "2i", 0.2457, 0.2597, 0.5031], ["O", "2i", 0.4222, 0.8663, 0.8543]], "relaxed_in": "r²SCAN+U (U = 2.5 eV on Fe)", "starting_structure": "a calculated one from the Alexandria database"}, "values": {"is_altermagnet": false, "largest_spin_moment_within_a_sphere_μB": 3.91}, "measured": ["Measured on FePO4 (Pnma): ordered moment 4.15 μB (for Fe, at 2 K, by neutron diffraction, on a powder)."], "ground_state": {"method": "r²SCAN+U", "program": "dft", "energy_above_hull_meV_per_atom": 0, "magnetic_order": "antiferromagnetic"}, "notes_on_the_results": {"notes": ["It isn't an altermagnet, since a translation takes one spin's atoms to the other's, which makes the two spins' bands the same at every k-point. None of the orders that were searched is one."]}}